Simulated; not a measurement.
{"material": "amorphous Ge₇₀Zr₃₀ oxide", "nominal_atomic_percent": {"Ge": 23.33, "O": 66.67, "Zr": 10.0}, "how_its_cells_were_made": "The learned potential PET-MAD-S 1.6 cooled 6 melts of about 100 atoms (starting temperature 3500 to 3700 K) at 78 to 81 K/ps, with its pressure corrected to DFT's, to 45% of their starting temperature, and then to 300 K in a few ps. VASP, in r²SCAN+rVV10 without spin, then relaxed each glass's atoms and volume at 0 K. Springs kept the hot anions from pairing. So fast a quench leaves more disorder than a real glass has, and the composition may really crystallise or unmix.", "cell": "Number 3 of 6. One cell's values scatter about the glass's.", "atoms_in_the_cell": {"Ge": 24, "O": 68, "Zr": 10}, "structure": {"method": "A learned potential's quench, last relaxed in r²SCAN+rVV10 by our DFT code.", "cubic_cell_side_angstrom": 11.27, "positions_angstrom": {"Ge": [[8.37, 6.68, 2.69], [8.77, 1.56, 8.32], [3.67, 6.69, 1.78], [3.93, 6.31, 5.69], [4.16, 0.67, 1.72], [10.37, 2.73, 1.41], [3.98, 8.96, 6.91], [2.18, 2.96, 6.3], [7.1, 8.98, 7.26], [9.09, 3.4, 5.99], [0.46, 5.85, 9.48], [10.9, 10.34, 7.79], [5.92, 4.99, 3.49], [4.52, 4.37, 8.14], [2.12, 4.44, 3.57], [6.35, 2.33, 6.73], [1.87, 3.09, 9.53], [9.62, 7.48, 7.76], [2.51, 0.33, 7.68], [7.76, 11.23, 2.76], [6.03, 8.64, 1.64], [10.2, 1.14, 4.08], [1.31, 8.92, 2.6], [5.6, 1.74, 3.93]], "O": [[5.83, 9.15, 0.03], [4.14, 6.79, 0.08], [7.88, 7.45, 7.79], [3.16, 7.86, 5.82], [4.54, 8.12, 2.44], [8.39, 9.58, 6.28], [11.01, 10.28, 6.07], [3.16, 10.43, 6.4], [7.63, 5.15, 3.22], [5.6, 1.62, 1.8], [9.92, 6.37, 2.02], [9.86, 1.84, 5.64], [7.36, 3.4, 5.72], [2.46, 9.75, 3.59], [5.22, 1.56, 5.69], [7.82, 5.54, 10.17], [7.2, 7.26, 1.42], [5.15, 5.57, 9.44], [5.89, 3.28, 8.14], [1.66, 6.3, 10.77], [8.22, 0.68, 1.29], [6.12, 0.85, 10.41], [1.95, 7.35, 2.03], [9.28, 3.23, 7.77], [2.01, 1.18, 6.07], [4.4, 0.44, 3.55], [3.88, 0.25, 8.71], [0.5, 0.54, 3.76], [2.72, 5.05, 2.05], [10.43, 7.44, 6.16], [9.28, 10.89, 3.7], [6.56, 9.88, 8.62], [8.41, 2.3, 9.85], [2.14, 1.94, 10.74], [11.24, 8.48, 3.6], [9.72, 4.89, 5.44], [0.37, 3.99, 9.47], [3.82, 8.56, 8.65], [9.79, 2.49, 3.05], [0.83, 4.06, 6.46], [3.13, 4.32, 9.31], [1.98, 2.16, 8.06], [0.51, 5.18, 3.62], [2.54, 5.57, 4.91], [1.56, 6.48, 8.25], [7.41, 1.08, 7.35], [10.18, 5.92, 8.39], [9.05, 3.48, 0.56], [0.98, 9.81, 1.14], [6.18, 3.8, 0.3], [10.52, 5.75, 10.86], [5.19, 3.44, 3.73], [7.23, 1.16, 3.92], [3.73, 10.95, 0.38], [8.44, 7.87, 3.92], [1.2, 10.74, 8.51], [6.69, 9.87, 2.71], [10.37, 8.84, 8.58], [10.98, 1.23, 0.79], [3.76, 3.63, 6.64], [9.96, 0.36, 8.55], [5.18, 5.62, 2.03], [0.46, 3.83, 1.37], [5.4, 6.02, 4.82], [2.47, 1.11, 2.15], [5.62, 8.7, 6.35], [2.32, 2.9, 4.37], [4.19, 6.0, 7.39]], "Zr": [[9.78, 9.07, 4.87], [1.44, 0.39, 0.53], [0.23, 5.71, 5.58], [3.31, 6.69, 9.42], [2.38, 0.3, 4.26], [6.12, 5.65, 11.21], [7.14, 2.05, 0.24], [9.24, 4.36, 9.88], [0.42, 5.82, 1.34], [5.18, 10.51, 9.9]]}}, "density": {"method": "The volume that VASP's r²SCAN+rVV10 gave after the learned potential's quench.", "known_error": "It was 4% from the measured density (root mean square) in 45 oxide glasses and dense films.", "g_per_cm3": 4.34}, "thermal_conductivity": {"method": "Calculated by the harmonic theory of Allen and Feldman, in r²SCAN+rVV10 without spin, by our plane-wave PAW DFT code. That relaxed the cell's atoms again at its volume, to 0.003 eV/Å, and found its force constants by perturbation theory, at 500 eV and Γ. They were interpolated to 4×4×4 wavevectors, with the long-ranged forces of the Born charges. A mode's diffusivity sums its couplings to the others by the heat flux, and we gave that sum's delta function a Gaussian's standard deviation of 1.1 meV, which is four spacings of the lower half of the modes. The modes have Bose–Einstein statistics, and the structure is frozen at every temperature. Anharmonicity, the long free paths of sound waves, any electrons' heat and a film's interfaces are left out.", "known_error": "It usually reads low, and it failed its check on films. For about 55 bulk oxide glasses at room temperature, it gave a median 0.8 of the measured value, and 0.65 to 1.1 for eight in ten. About a quarter of those were measured as diffusivities, which we multiplied by our own heat capacities. For 19 oxide and nitride films the median was 0.8 too, but that range was 0.5 to 1.6, and it predicted the changes between one laboratory's films no better than assuming none. In–Zn and In–Ga–Zn oxides read 0.45 to 0.75, and no oxide of Hf or Zr could be checked. Other temperatures are nearly unchecked, and the cold values can be much lower still, as Si₃N₄'s was at 100 K.", "at_300_k_w_per_m_k": 0.694, "along_x_y_and_z_at_300_k_w_per_m_k": [0.765, 0.677, 0.64], "by_temperature_w_per_m_k": {"100 K": 0.398, "150 K": 0.52, "200 K": 0.599, "250 K": 0.654, "300 K": 0.694, "400 K": 0.746, "500 K": 0.777, "600 K": 0.796}}, "dielectric_response": {"method": "Perturbation theory in r²SCAN+rVV10 by our DFT code, on a shifted 2×2×2 mesh, with the ions' part from the harmonic modes at Γ. One soft mode can dominate that part in a cell.", "known_error": "These weren't themselves checked against measurements. In 356 oxide cells both constants were a median 2% above those of a method in VASP, whose static constant erred by about 25% against measured oxides. That one was 1.6 to 1.8 times too high for five of nine films with much La or Zr, and only 0.4 to 0.6 of the four highest measured constants, those of Nb₂O₅, SrTa₂O₆, LaLuO₃ and a bismuth borate.", "electronic_dielectric_constant": 3.32, "static_dielectric_constant": 9.99, "mean_born_charges_e": {"Ge": 3.52, "O": -1.97, "Zr": 4.95}}, "run_times": ["r²SCAN+rVV10 relaxation, perturbation theory with a field and Allen–Feldman sums in our DFT code (102 atoms): 655 s on 16 vCPUs (AMD EPYC)."]}